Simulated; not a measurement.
{"material": "amorphous SiO₂/largely crystalline HfO₂ with an oxide layer of 75% Ge and 25% B", "family": "dipole layers between amorphous silica and largely crystalline hafnia", "design": {"dopant": "Ge", "codopant": "B", "share": 25}, "added_cations_1e14_per_cm2": {"B": 1.81, "Ge": 5.44}, "method": "Learned potentials made this structure. NEP89 quenched the two films, and PET-MAD relaxed them, and then, with every mass set to 25 u, melted the middle of the stack at 5000 K, held it at 3200 K for 4.5 ps, cooled it to 1400 K in 9 ps and then to 100 K, and relaxed it. r²SCAN at 500 eV (PAW, Γ point, dipole correction) then relaxed it for up to 12 steps, towards 0.12 eV/Å. Atoms tagged 0 stayed where the potentials put them, and those tagged 2 moved as one body. The undoped stacks' and crystalline oxides' values were calculated beforehand in the DFT code, with the same PAW files. A threshold shift is the vacuum step of a blank, which is the same stack with a layer of HfO₂, less this stack's.", "check_against_measurements": "This method missed its check: for six elements, differences between mean shifts were 0.32 V off, where 0.25 was allowed and predicting no change gives 0.44. That supports a large change's direction, and not its size. The other quantities are unchecked. No measured shift was compared for B. No measured shift was compared for Ge.", "limits": "There is no silicon channel, gate metal or fixed charge, and the layer was put at the interface by hand. The potentials have no explicit long-range electrostatics. PET-MAD's energies favour large dipoles more than r²SCAN's do, so it probably exaggerates differences between layers. The slab's free faces can set its gap. The melt's height is fixed by an assumed volume for each oxide, which the added thickness mostly repeats.", "note": "This is one small glass. Its step scatters from glass to glass by 0.6 to 1.2 V, depending on the layer, so only the mean of many is a prediction. A state's shares are as the DFT code divides it among the atoms, and another division would give other shares.", "zero_of_the_shifts": "The blank only adds HfO₂ to HfO₂, which should shift nothing, yet its vacuum step lies 0.26 ± 0.05 V from that of the stack with no layer, for an unknown cause. So the zero of these shifts is unsure by about that much, and those from the blank were mostly more negative than the measured ones. This layer's mean shift is negative from the blank and positive from the stack with no layer, so the calculation doesn't show which way it moves a threshold.", "threshold_shift_of_all_cells_V": {"mean": -0.161, "standard_error": 0.087, "cells": 124, "mean_from_the_stack_with_no_layer": 0.099}, "r2SCAN": {"vacuum_step_hafnia_less_silica_eV": -1.924, "slab_gap_eV": 3.967, "highest_filled_state_shares": {"O": 0.95, "Si": 0.0, "Hf": 0.05, "B": 0.0, "Ge": 0.0}, "lowest_empty_state_shares": {"O": 0.4, "Si": 0.0, "Hf": 0.59, "B": 0.0, "Ge": 0.01}, "threshold_shift_V": 0.833, "largest_force_left_eV_per_angstrom": 0.071, "dopants": {"B": {"effective_coordination_number": 2.98, "oxygen_bond_angstrom": 1.376, "share_of_its_oxygens_on_Si": 0.5, "share_of_its_oxygens_on_Hf": 0.33}, "Ge": {"effective_coordination_number": 3.93, "oxygen_bond_angstrom": 1.755, "share_of_its_oxygens_on_Si": 0.36, "share_of_its_oxygens_on_Hf": 0.55}}, "Si_O_Si_bridges": 41, "oxygens_on_one_Si": 14, "O_O_bonds": 0}, "structure_from_the_learned_potentials": {"cell_angstrom": [10.5, 10.5, 29.0], "elements": "O O O Si O O Si Si O O O O O O Si O O Si Si O O O Si O O Si Si Si Si O O O Si Si O O O O O O O O O Si O Si O O O O O O Si Si Si O Si O Si O Si O O Si O Si Si O O O O O O O Hf Hf O O O Hf O O O Hf O Hf Hf O O O O Hf O Hf O O Hf O Hf O Hf O O Hf O Hf O O O O O O Hf O O O O Hf Hf Hf O O O O O Hf O Hf O O O Hf Hf Hf O O Hf O Hf O O O O O O O O B Ge O O O O O O O O Ge Ge O O O O Ge Ge B Ge", "tags": "01010100010011000111100111110000001010000111001100110011100000001111001121211112211112222111111121111222212212222111221122211112121121122122112111111111111111111111111", "positions_angstrom": [[1.491, 1.993, 8.824], [3.762, 2.301, 10.351], [9.067, 2.102, 5.318], [3.714, 7.917, 11.549], [9.126, 8.83, 7.476], [2.061, 4.175, 10.28], [10.117, 4.784, 8.2], [3.852, 3.66, 6.487], [1.049, 8.034, 7.542], [4.775, 8.532, 10.432], [8.272, 7.332, 5.475], [5.706, 0.946, 8.045], [7.485, 2.25, 9.542], [0.716, 10.093, 8.529], [5.2, 6.271, 7.102], [8.322, 10.027, 5.28], [3.523, 3.583, 8.047], [0.822, 0.725, 9.63], [9.322, 10.458, 13.618], [1.677, 2.679, 17.187], [8.724, 9.822, 12.223], [2.605, 4.09, 5.575], [10.39, 8.672, 8.478], [1.747, 0.302, 10.909], [4.401, 6.816, 12.522], [6.983, 3.052, 10.835], [2.261, 10.271, 16.592], [9.371, 4.937, 11.342], [1.323, 4.971, 5.949], [8.034, 4.657, 5.672], [4.728, 7.453, 6.096], [4.507, 6.543, 8.549], [7.152, 0.854, 8.796], [3.943, 8.838, 6.392], [2.716, 7.414, 10.318], [4.949, 4.838, 6.397], [9.828, 4.912, 9.775], [9.481, 3.463, 7.496], [6.614, 1.457, 5.599], [8.233, 0.871, 7.577], [0.058, 4.29, 5.21], [7.497, 10.137, 9.819], [6.534, 5.48, 14.011], [3.872, 7.875, 9.203], [1.112, 4.947, 7.577], [1.286, 8.006, 5.93], [9.818, 0.776, 10.297], [2.811, 1.0, 13.315], [4.82, 10.1, 5.965], [6.773, 6.34, 7.363], [8.253, 3.749, 11.525], [9.714, 8.595, 9.974], [9.26, 3.594, 5.879], [5.319, 1.043, 6.455], [2.703, 3.022, 9.317], [2.81, 4.249, 12.864], [1.482, 0.98, 12.362], [9.29, 6.03, 7.56], [9.034, 8.709, 5.851], [0.013, 8.662, 5.202], [8.076, 6.075, 6.479], [2.578, 8.879, 5.541], [1.52, 6.485, 5.452], [8.101, 0.973, 5.954], [0.787, 0.178, 17.121], [1.586, 3.977, 11.822], [8.919, 9.927, 10.613], [0.278, 4.861, 12.141], [3.565, 8.89, 7.971], [4.25, 2.17, 6.059], [9.157, 5.347, 18.711], [5.626, 3.92, 10.372], [6.88, 5.365, 23.092], [1.117, 3.486, 15.03], [4.168, 5.602, 23.192], [4.447, 10.474, 19.242], [6.887, 8.955, 16.06], [2.24, 6.029, 14.928], [4.954, 9.868, 14.433], [4.284, 1.7, 23.231], [8.192, 0.251, 23.234], [5.095, 9.349, 17.733], [5.431, 1.571, 17.811], [8.724, 4.967, 16.481], [2.329, 9.26, 15.239], [6.949, 7.293, 22.405], [1.385, 3.558, 21.623], [5.246, 7.315, 23.625], [10.465, 3.483, 23.211], [7.651, 3.249, 17.108], [3.037, 1.377, 18.972], [5.859, 7.549, 17.171], [7.561, 6.537, 17.28], [5.662, 0.264, 16.102], [8.24, 1.43, 20.895], [6.116, 6.978, 19.265], [9.542, 9.073, 23.027], [9.135, 8.778, 17.832], [0.64, 5.48, 18.956], [10.39, 7.377, 19.76], [8.291, 6.98, 19.332], [8.008, 8.051, 23.798], [8.295, 6.176, 21.261], [9.158, 5.102, 22.786], [5.675, 1.949, 21.798], [0.806, 1.693, 18.867], [2.698, 2.109, 22.15], [4.878, 5.39, 21.377], [0.197, 4.471, 17.019], [2.313, 5.015, 22.629], [2.962, 10.492, 23.391], [8.467, 9.006, 21.316], [6.37, 3.871, 21.644], [9.421, 9.401, 14.904], [2.374, 6.326, 20.081], [1.175, 6.947, 17.527], [10.241, 6.762, 23.271], [4.157, 8.929, 22.861], [2.722, 7.332, 16.232], [7.497, 2.0, 18.88], [4.615, 3.65, 23.706], [5.476, 0.01, 23.352], [8.003, 3.29, 22.69], [6.931, 3.674, 19.821], [1.371, 3.664, 19.571], [3.797, 2.717, 17.43], [4.004, 6.708, 17.645], [9.369, 1.794, 22.568], [9.459, 1.931, 18.57], [0.19, 0.345, 23.179], [7.816, 0.682, 16.755], [4.272, 5.903, 19.468], [6.812, 0.11, 21.726], [0.586, 8.79, 18.469], [3.479, 0.784, 16.311], [2.861, 7.343, 23.087], [1.671, 0.213, 21.658], [0.935, 10.259, 19.741], [1.277, 6.82, 21.88], [5.782, 8.764, 21.458], [0.407, 1.813, 21.056], [0.097, 5.163, 21.189], [0.819, 8.789, 21.994], [3.472, 9.785, 20.946], [4.156, 4.143, 18.759], [1.043, 2.478, 12.037], [0.376, 0.241, 13.262], [0.967, 3.526, 16.378], [5.554, 6.944, 13.818], [5.865, 2.055, 11.59], [2.556, 9.09, 17.71], [8.662, 6.245, 11.985], [9.097, 6.322, 14.99], [6.103, 1.918, 15.154], [6.311, 0.366, 19.738], [8.615, 3.753, 14.895], [2.928, 8.902, 12.551], [2.6, 4.349, 14.589], [8.5, 9.574, 16.366], [8.507, 1.217, 14.156], [7.004, 7.896, 13.486], [4.75, 7.272, 15.38], [3.782, 3.81, 15.743], [8.05, 6.432, 13.623], [7.779, 2.322, 15.421], [4.948, 2.771, 10.809], [3.374, 9.958, 13.843]]}, "structure_after_r2SCAN": {"cell_angstrom": [10.5, 10.5, 29.0], "elements": "O O O Si O O Si Si O O O O O O Si O O Si Si O O O Si O O Si Si Si Si O O O Si Si O O O O O O O O O Si O Si O O O O O O Si Si Si O Si O Si O Si O O Si O Si Si O O O O O O O Hf Hf O O O Hf O O O Hf O Hf Hf O O O O Hf O Hf O O Hf O Hf O Hf O O Hf O Hf O O O O O O Hf O O O O Hf Hf Hf O O O O O Hf O Hf O O O Hf Hf Hf O O Hf O Hf O O O O O O O O B Ge O O O O O O O O Ge Ge O O O O Ge Ge B Ge", "tags": "01010100010011000111100111110000001010000111001100110011100000001111001121211112211112222111111121111222212212222111221122211112121121122122112111111111111111111111111", "positions_angstrom": [[1.491, 1.993, 8.824], [3.722, 2.343, 10.367], [9.067, 2.102, 5.318], [3.61, 7.885, 11.483], [9.126, 8.83, 7.476], [2.008, 4.219, 10.186], [10.117, 4.784, 8.2], [3.852, 3.66, 6.487], [1.049, 8.034, 7.542], [4.7, 8.532, 10.423], [8.272, 7.332, 5.475], [5.706, 0.946, 8.045], [7.463, 2.249, 9.547], [0.682, 10.112, 8.473], [5.2, 6.271, 7.102], [8.322, 10.027, 5.28], [3.523, 3.583, 8.047], [0.811, 0.722, 9.587], [9.406, 10.498, 13.576], [1.657, 2.667, 16.945], [8.754, 9.861, 12.214], [2.605, 4.09, 5.575], [10.39, 8.672, 8.478], [1.758, 0.256, 10.835], [4.3, 6.735, 12.392], [6.943, 3.074, 10.814], [2.267, 10.283, 16.434], [9.351, 4.914, 11.316], [1.323, 4.971, 5.949], [8.034, 4.657, 5.672], [4.728, 7.453, 6.096], [4.507, 6.543, 8.549], [7.152, 0.854, 8.796], [3.943, 8.838, 6.392], [2.637, 7.399, 10.238], [4.949, 4.838, 6.397], [9.814, 4.871, 9.764], [9.481, 3.463, 7.496], [6.614, 1.457, 5.599], [8.233, 0.871, 7.577], [0.058, 4.29, 5.21], [7.498, 10.14, 9.823], [6.511, 5.545, 13.906], [3.841, 7.864, 9.177], [1.112, 4.947, 7.577], [1.286, 8.006, 5.93], [9.819, 0.785, 10.274], [2.87, 1.031, 13.17], [4.82, 10.1, 5.965], [6.773, 6.34, 7.363], [8.215, 3.751, 11.52], [9.731, 8.606, 9.98], [9.26, 3.594, 5.879], [5.319, 1.043, 6.455], [2.684, 3.036, 9.295], [2.831, 4.222, 12.696], [1.518, 0.987, 12.26], [9.29, 6.03, 7.56], [9.034, 8.709, 5.851], [0.013, 8.662, 5.202], [8.076, 6.075, 6.479], [2.578, 8.879, 5.541], [1.52, 6.485, 5.452], [8.101, 0.973, 5.954], [0.776, 0.163, 16.928], [1.555, 3.976, 11.721], [8.927, 9.937, 10.6], [0.253, 4.832, 12.122], [3.565, 8.89, 7.971], [4.25, 2.17, 6.059], [9.162, 5.373, 18.452], [5.6, 3.946, 10.345], [6.863, 5.363, 22.831], [1.123, 3.476, 14.793], [4.151, 5.6, 22.931], [4.382, 10.442, 18.986], [6.908, 8.893, 15.776], [2.235, 6.004, 14.75], [4.974, 9.871, 14.25], [4.268, 1.697, 22.971], [8.175, 0.248, 22.973], [5.138, 9.362, 17.482], [5.431, 1.64, 17.545], [8.75, 5.057, 16.238], [2.321, 9.277, 15.089], [6.933, 7.29, 22.145], [1.369, 3.556, 21.362], [5.23, 7.313, 23.364], [10.449, 3.48, 22.95], [7.737, 3.25, 16.754], [3.02, 1.391, 18.774], [5.84, 7.556, 16.92], [7.524, 6.51, 17.054], [5.718, 0.296, 15.898], [8.226, 1.415, 20.618], [6.11, 7.012, 19.033], [9.526, 9.07, 22.766], [9.114, 8.702, 17.695], [0.632, 5.475, 18.722], [10.407, 7.36, 19.567], [8.281, 6.996, 19.087], [7.992, 8.048, 23.538], [8.278, 6.173, 21.0], [9.141, 5.1, 22.525], [5.658, 1.946, 21.538], [0.777, 1.699, 18.627], [2.682, 2.106, 21.889], [4.861, 5.387, 21.116], [0.208, 4.494, 16.76], [2.297, 5.012, 22.368], [2.946, 10.489, 23.13], [8.45, 9.003, 21.056], [6.353, 3.868, 21.383], [9.465, 9.452, 14.852], [2.371, 6.346, 19.831], [1.167, 6.973, 17.306], [10.224, 6.76, 23.011], [4.141, 8.926, 22.6], [2.703, 7.343, 16.008], [7.484, 1.959, 18.61], [4.598, 3.647, 23.446], [5.459, 0.007, 23.091], [7.986, 3.287, 22.429], [6.894, 3.646, 19.551], [1.376, 3.67, 19.31], [3.774, 2.73, 17.249], [3.984, 6.728, 17.413], [9.352, 1.792, 22.308], [9.452, 2.003, 18.32], [0.173, 0.342, 22.918], [7.706, 0.541, 16.798], [4.271, 5.937, 19.23], [6.795, 0.107, 21.465], [0.587, 8.772, 18.288], [3.49, 0.783, 16.136], [2.844, 7.34, 22.826], [1.655, 0.21, 21.397], [0.889, 10.27, 19.517], [1.261, 6.817, 21.619], [5.766, 8.761, 21.198], [0.386, 1.822, 20.799], [0.077, 5.148, 20.926], [0.803, 8.786, 21.734], [3.434, 9.743, 20.679], [4.137, 4.181, 18.537], [1.038, 2.463, 11.899], [0.455, 0.25, 13.21], [0.958, 3.522, 16.139], [5.506, 6.97, 13.614], [5.831, 2.105, 11.603], [2.588, 9.134, 17.58], [8.661, 6.265, 11.858], [9.08, 6.485, 14.822], [6.174, 1.897, 14.841], [6.227, 0.389, 19.501], [8.561, 3.982, 14.525], [2.855, 8.855, 12.512], [2.619, 4.336, 14.409], [8.461, 9.542, 16.264], [8.683, 1.311, 14.134], [6.932, 7.916, 13.191], [4.698, 7.326, 15.157], [3.803, 3.811, 15.555], [8.015, 6.498, 13.467], [7.762, 2.54, 15.046], [4.91, 2.812, 10.815], [3.381, 9.977, 13.716]]}, "run_times": ["melt and quench of 2 cells with the learned potential PET-MAD, 64 runs (167 atoms): 2,628 to 5,734 s each on 4 vCPUs (AMD EPYC, Intel Xeon).", "r²SCAN relaxation, 127 runs (167 atoms): 89 to 947 s each on 16 vCPUs (AMD EPYC, Intel Xeon).", "HSE06 single point, 4 runs (167 atoms): 550 to 1,149 s each on 16 vCPUs (AMD EPYC, Intel Xeon)."]}